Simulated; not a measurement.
{"formula": "Cu2Ga2Al", "space_group": "Pmmn", "property": "relaxed structure and formation energy", "method": {"name": "r²SCAN", "program": "dft", "known_error": "On alloys and other crystals with few anions or none in our tests, it missed measured formation enthalpies by 0.05 eV per atom and volumes by 1.5% on average. Its competing phases and elements may have used any of our builds. Put on one zero, their energies agreed within 0.13 meV per atom in nine of ten, but about one magnetic run in fifty ended in another state."}, "notes": ["The hull is built from a list of measured and predicted phases of these elements, in the same method. Most of those were relaxed by a learned potential and then loosely by DFT, which in a few left the potential's cell as it was.", "In our tests the cohesive energies of 22 transition metals missed by 0.4 eV per atom on average, and a compound carries its elements' errors in proportion.", "The states at the Fermi level are averaged over about 0.1 eV.", "A label such as Cu1 counts that element's sites, in the structure's order.", "The formation energy is relative to fcc Cu, α-Ga and fcc Al.", "Our list of phases has no other structure of this formula, so none was compared."], "structure": {"origin_choice": 2, "cell": {"a": 4.133, "b": 4.168, "c": 8.501}, "sites": [["Cu", "2a", 0.25, 0.25, 0.0038], ["Cu", "2a", 0.25, 0.25, 0.3359], ["Ga", "2b", 0.25, 0.75, 0.4978], ["Ga", "2b", 0.25, 0.75, 0.8223], ["Al", "2b", 0.25, 0.75, 0.1778]], "relaxed_in": "r²SCAN", "before_relaxation": {"source": "a calculated one from the Alexandria database", "space_group": "P2_1/m", "cell": {"a": 4.378, "b": 4.191, "c": 8.402, "beta": 90.3}, "sites": [["Cu", "2e", 0.1868, 0.25, 0.4989], ["Cu", "2e", 0.249, 0.25, 0.8334], ["Ga", "2e", 0.7357, 0.25, 0.6789], ["Ga", "2e", 0.763, 0.25, 0.0014], ["Al", "2e", 0.6858, 0.25, 0.3299]]}}, "values": {"formation_energy_eV_per_atom": -0.119, "energy_above_hull_meV_per_atom": 35, "cohesive_energy_eV_per_atom": 3.53, "band_gap_eV": 0.0, "states_at_fermi_level_per_eV_per_atom": 0.2, "unenhanced_sommerfeld_coefficient_mJ_per_K2_per_mol_of_atoms": 0.48, "density_g_per_cm3": 6.66, "volume_Å3_per_atom": 14.65, "magnetic_order": "none", "dimensions_of_bonding": 3, "is_polar": false, "nearest_neighbours_Å": {"Cu–Ga": 2.47, "Cu–Al": 2.48}, "neighbours": {"Cu1": "4 Ga (2 at 2.54 and 2 at 2.59 Å), 4 Al (2 at 2.56 and 2 at 2.58 Å) and 5 Cu (1 at 2.82 and 4 at 2.94 Å)", "Cu2": "6 Ga (2 at 2.47 and 4 at 2.50 Å), 2 Al at 2.48 Å and 1 Cu at 2.82 Å", "Ga1": "4 Cu at 2.50 Å, 1 Al at 2.72 Å and 5 Ga (1 at 2.76 and 4 at 2.94 Å)", "Ga2": "6 Cu (2 at 2.47, 2 at 2.54 and 2 at 2.59 Å), 1 Ga at 2.76 Å and 5 Al (4 at 2.94 and 1 at 3.02 Å)", "Al": "6 Cu (2 at 2.48, 2 at 2.56 and 2 at 2.58 Å) and 6 Ga (1 at 2.72, 4 at 2.94 and 1 at 3.02 Å)"}, "lowest_mixture_of_other_formulas": [{"formula": "CuGa2", "space_group": "Fm-3m", "share_of_atoms": 0.6, "formation_energy_eV_per_atom": -0.099, "structure_is_by_analogy": true}, {"formula": "CuAl", "space_group": "C2/m", "share_of_atoms": 0.4, "formation_energy_eV_per_atom": -0.238, "structure_is_from": "the Materials Project"}], "energy_above_that_mixture_meV_per_atom": 35}, "notes_on_the_results": {"notes": ["DFT reaches this structure both by itself and after a learned potential has taken the relaxation's first steps. No distortion of lower symmetry was looked for, except any that an order of spins or orbitals brings, so the crystal may be unstable against one.", "The crystal's relaxation began in space group P2_1/m with 10 atoms in the primitive cell, and ended within 0.03 Å of the higher symmetry of space group Pmmn.", "The CuGa₂ in the mixture lies 21 meV per atom below a measured form, which is in space group P4/mmm (COD 1524302).", "No lower state came from starting with parallel spins."]}, "run_times": {"relaxation_and_ground_state": ["The learned potential PET-MAD, first guess at the structure, which DFT may not use (10 atoms): 18 s on 4 vCPUs (AMD EPYC).", "r²SCAN single point, 3 runs (10 atoms): from 14 s to 15 s (both of those: 64 k-points, spin-polarised) on 4 vCPUs (AMD EPYC), summing to 43 s.", "r²SCAN single point, 2 runs (10 atoms, 216 k-points, spin-polarised, light settings): 8 to 10 s each on 16 vCPUs (AMD EPYC).", "r²SCAN relaxation, 5 runs (10 atoms): from 9 s (100 k-points, 7 steps) to 22 s (240 k-points, 10 steps) on 16 vCPUs (AMD EPYC), summing to 73 s.", "r²SCAN single point with band energies (10 atoms, 294 k-points, bands at 420 k-points): 13 s on 16 vCPUs (AMD EPYC).", "Together these used 32 vCPU-minutes."]}}